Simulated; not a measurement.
{"formula": "Pb3RuO7", "space_group": "Cmmm", "property": "orbital make-up of the electronic states", "method": {"name": "r²SCAN, with Löwdin's projections of the states", "program": "our DFT code", "known_error": "In our tests on 61 crystals, our DFT code and VASP agreed within 0.05 eV on a centre and 1 point on a share nine times in ten, but another choice of orbitals often changes a share by 10 to 60% of itself, and typically moves a centre by 0.1 eV, or by 0.3 for an early metal's d and 0.7 for a metal's p."}, "notes": ["Our DFT code projects the states on free atoms' orbitals, made orthogonal by Löwdin's method, and our own script averages over energy, so counts and shares are approximate.", "A shell's centre is the mean energy of the middle 80% of its filled states, over all its element's atoms, and its marks are the means around their 10% and 90% points. Its count includes its share of the bonds, so a formally empty shell has one too.", "What a shell has below the lowest energy that is counted, as in the 2s bands of N, O and F, is left out, so its count can be short.", "Energies are from the Fermi level, and states are counted down to −12 eV, or −17 for Pb 6s. A shell may have gaps between its marks, so its centre is a mean and needn't be a level. Weight in a distant band can pull a mark far out, and the centre too.", "Densities of states are of both spins, and are converged to about 5%, except beside narrow peaks and in dips. Those at the Fermi level are averaged over about 0.1 eV, so beside a steep edge they take in its tail.", "The rest of the states lies in shells that aren't named, such as most elements' outer s, or in no orbital, as between the atoms. Most metals' empty p shells aren't projected on, so their neighbours' counts and shares take in part of that weight.", "These states are calculated without spin–orbit coupling, which would split Pb 6p.", "The remaining notes are on the crystal's structure and ground state.", "Without a U, r²SCAN can turn an insulating oxide or halide with moments into a metal.", "The magnetic orders were compared without spin–orbit coupling, which is strong on Ru, and can change which is lowest.", "r²SCAN can give a metal moments that are too large, or that the real one lacks, and can choose the wrong order."], "values": {"filled_shells": {"Pb 6s": {"electrons_per_atom": 1.4, "centre_eV": -7.28, "lower_mark_eV": -9.1, "upper_mark_eV": -1.3}, "Pb 6p": {"electrons_per_atom": 0.9, "centre_eV": -4.6, "lower_mark_eV": -6.6, "upper_mark_eV": -2.5}, "Ru 4d": {"electrons_per_atom": 5.7, "centre_eV": -4.47, "lower_mark_eV": -7.7, "upper_mark_eV": -1.0}, "O 2p": {"electrons_per_atom": 4.8, "centre_eV": -3.98, "lower_mark_eV": -7.2, "upper_mark_eV": -1.9}}, "states_at_the_fermi_level_per_eV_per_atom": 0.17, "mean_states_per_eV_per_atom_in_ranges_from_the_fermi_level": {"−1.5 to 0 eV": 0.26, "−0.3 to 0 eV": 0.23, "0 to 0.3 eV": 0.23, "0 to 1.5 eV": 0.29}, "shares_at_the_fermi_level_percent": {"O 2p": 41, "Ru 4d": 34, "Pb 6s": 17, "Pb 6p": 4, "the rest": 4}, "states_at_the_fermi_level_per_eV_per_atom_of_its_element": {"Pb 6s": 0.11, "Pb 6p": 0.024, "Ru 4d": 0.64, "O 2p": 0.11}}, "structure": {"cell": {"a": 7.685, "b": 10.806, "c": 3.687}, "sites": [["Pb", "2a", 0, 0, 0], ["Pb", "4f", 0.25, 0.25, 0.5], ["Ru", "2b", 0.5, 0, 0], ["O", "2c", 0.5, 0, 0.5], ["O", "4j", 0, 0.1601, 0.5], ["O", "8p", 0.1897, 0.373, 0]], "relaxed_in": "r²SCAN", "starting_structure": "a calculated one from the Alexandria database"}, "ground_state": {"method": "r²SCAN", "program": "our DFT code", "energy_above_hull_meV_per_atom": 21, "magnetic_order": "antiferromagnetic"}, "notes_on_the_results": {"notes": ["Within 1.5 eV of the Fermi level the density of states, per eV and atom and averaged over about 0.1 eV, is highest (0.58) at −1.20 eV. It stays above half of that from −1.68 to −0.93 eV, which reaches beyond those 1.5 eV. Within 1.5 eV of the Fermi level it is lowest (0.008) at −0.60 eV."]}, "run_times": {"this_property": ["Our DFT code, r²SCAN single point with density of states (22 atoms, 6×6×6 k-mesh, 11×11×11 k-mesh for the density of states, spin-polarised): 82 s on 16 vCPUs (AMD EPYC)."]}}